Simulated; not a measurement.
{"about": "The threshold displacement energy is the least kinetic energy that one atom of a crystal has to be given for a defect to be left behind. It decides which ions and electrons damage the crystal in plasma etching, ion implantation and electron microscopy, and it depends strongly on the direction of the kick.", "case": "Si, bonded to 4 N, in Si3N4 (β-Si₃N₄ structure), kicked in one direction (random direction 5, along [−0.9 −0.1 1 −0.09], 56° from pointing at a bonded neighbour)", "series": ["Displacing Si, bonded to 4 N, in Si3N4 (β-Si₃N₄ structure), as the kick's direction (indexed in hexagonal axes) changes", "Displacing an atom A, bonded to 4 X, in crystals A3X4 of the β-Si₃N₄ structure, with the kick's direction fixed (random direction 5, along [−0.9 −0.1 1 −0.09], 56° from pointing at a bonded neighbour), as the crystal changes"], "method": "Born–Oppenheimer molecular dynamics in r²SCAN, in VASP (plane waves to 400 eV, the PAW files Si_GW, N_GW_new, the Γ point alone, no spin, and Gaussian smearing of 0.1 eV), in a cell of 182 atoms at the lattice constants of r²SCAN. One atom of the relaxed crystal is given the kick, and our own velocity Verlet integrator moves the atoms on VASP's forces. Friction on the half of the atoms that lie farthest from the kick stands in for the rest of the crystal. A trajectory ends once every atom is back on a site of its own element, though not necessarily its first one, or once the damage has stopped changing. What is left is then relaxed, and counts as damage if an atom is still out of place and the cell lies over 0.5 eV above the perfect one. The kick is raised in strides of 20%, or more while no atom gets far, and the first stride that leaves damage is halved. Where an atom first went over 1.8 bonds and came back, at under two thirds of the threshold, the kicks 9.5% on either side are tried too.", "limits": "The nuclei are classical and start at rest, with no thermal or zero-point motion, which would blur the threshold. The electrons stay in their lowest state without spin, so excited states and doping play no part. The cell as a whole is neutral, though a vacancy and an interstitial in it can take opposite charges. Damage counts as lasting if it's still there at the end, however small the barrier to its healing, so much of it may not survive at room temperature. A stronger kick doesn't always leave more damage, and a narrow window of damage can be missed between the kicks that were tried, or below them.", "tests_of_the_method": "The cell's size, the friction and the rules for ending a trajectory were tested without DFT, on 180 thresholds in eight classical models of Si, diamond, SiC, GaN, CdTe, quartz and MgO, against longer runs in cells of about 4,000 atoms with no friction, and with the damage relaxed in both. Of the thresholds for any damage, 60% were the same and 86% within 20%, but 8% differed by over a factor of 1.5, and those for a vacancy and an interstitial did about as well. In the same models a search in steps of 9.5% found a lower window of damage in a tenth of the cases, a median 30% lower. The PAW files' errors at short range are from two free atoms' energy in r²SCAN, in VASP at 400 eV, less that with all electrons, in PySCF. Of 24 relaxed vacancy–interstitial pairs that were drawn at random (in Al2O3, AlN, GaAs, Ge, MgO, Si3N4, SiC, SiGe, SiO2), and run for 0.5 ps at about 250 K, 24 lasted. ", "lab_check": "In crystals of this sort these thresholds haven't been checked against measurements. In oxides, the same method's least thresholds for O came out 60% and 72% under two measured ones.", "crystal_in_r²SCAN": {"name": "Si3N4 (β-Si₃N₄ structure)", "axes_in_which_directions_are_indexed_Å": {"a": [7.602, 0.0, 0.0], "b": [-3.801, 6.584, 0.0], "c": [0.0, 0.0, 2.905]}, "volume_per_atom_Å³": 10.39, "masses_Da": {"Si": 28.08, "N": 14.01}, "shortest_distance_between_the_supercell's_images_Å": 13.2, "the_struck_atom's_bonds_Å": {"N": [1.73, 1.73, 1.74, 1.74]}, "the_struck_atom's_Bader_charge": 3.08, "mean_Bader_charges": {"Si": 3.08, "N": -2.31}}, "direction": {"name": "random direction 5, along [−0.9 −0.1 1 −0.09], 56° from pointing at a bonded neighbour", "unit_vector": [-0.816, -0.578, -0.021], "atoms_near_its_line": [{"element": "N", "ahead_Å": 0.91, "aside_Å": 1.48}, {"element": "N", "ahead_Å": 0.97, "aside_Å": 1.44}, {"element": "Si", "ahead_Å": 2.61, "aside_Å": 1.58}, {"element": "Si", "ahead_Å": 2.67, "aside_Å": 1.47}, {"element": "N", "ahead_Å": 3.01, "aside_Å": 1.33}]}, "threshold_displacement_energy_in_r²SCAN": {"for_any_lasting_damage": {"eV": 77.5, "between_eV": [74.0, 81.0]}, "for_a_vacancy_and_an_interstitial": {"eV": 77.5, "between_eV": [74.0, 81.0]}, "about": "Each is the middle of the two kicks that it lies between. The second needs an empty site: one that is left over when as many sites as possible are each given an atom of their own, within 0.8 of their shortest bond, or 0.65 for an atom of another element that has a nearer site. The second is usually sought up to three times the first, or 153 eV. The first also counts switched bonds and swapped atoms, if they cost over 0.5 eV. Either counts damage among any of the crystal's elements, and not only the struck one."}, "kicks_tried_in_r²SCAN": [{"kick_eV": 11.9, "outcome": "no damage: the crystal healed", "farthest_move_of_the_struck_atom_Å": 1.18, "most_kinetic_energy_of_another_atom_eV": 0.9, "fs": 68, "steps": 25, "drift_in_energy_as_percent_of_the_kick": 0.6}, {"kick_eV": 14.3, "outcome": "no damage: the crystal healed", "farthest_move_of_the_struck_atom_Å": 1.41, "most_kinetic_energy_of_another_atom_eV": 0.9, "fs": 84, "steps": 31, "drift_in_energy_as_percent_of_the_kick": 0.7}, {"kick_eV": 17.2, "outcome": "no damage: the crystal healed", "farthest_move_of_the_struck_atom_Å": 1.69, "most_kinetic_energy_of_another_atom_eV": 2.0, "fs": 88, "steps": 36, "drift_in_energy_as_percent_of_the_kick": 0.9}, {"kick_eV": 20.6, "outcome": "no damage: the crystal healed", "farthest_move_of_the_struck_atom_Å": 2.02, "most_kinetic_energy_of_another_atom_eV": 2.1, "fs": 107, "steps": 45, "drift_in_energy_as_percent_of_the_kick": 0.9}, {"kick_eV": 24.8, "outcome": "no damage: the crystal healed", "farthest_move_of_the_struck_atom_Å": 2.45, "most_kinetic_energy_of_another_atom_eV": 3.2, "fs": 134, "steps": 62, "drift_in_energy_as_percent_of_the_kick": 0.9}, {"kick_eV": 29.7, "outcome": "no damage: the crystal healed", "farthest_move_of_the_struck_atom_Å": 2.8, "most_kinetic_energy_of_another_atom_eV": 3.5, "fs": 130, "steps": 66, "drift_in_energy_as_percent_of_the_kick": 0.7}, {"kick_eV": 32.6, "outcome": "no damage: the crystal healed", "farthest_move_of_the_struck_atom_Å": 2.97, "most_kinetic_energy_of_another_atom_eV": 3.7, "fs": 132, "steps": 75, "drift_in_energy_as_percent_of_the_kick": -0.3}, {"kick_eV": 35.7, "outcome": "no damage: the crystal healed", "farthest_move_of_the_struck_atom_Å": 3.15, "most_kinetic_energy_of_another_atom_eV": 3.7, "fs": 136, "steps": 74, "drift_in_energy_as_percent_of_the_kick": 0.3}, {"kick_eV": 39.1, "outcome": "no damage: the crystal healed", "farthest_move_of_the_struck_atom_Å": 3.38, "most_kinetic_energy_of_another_atom_eV": 3.2, "fs": 139, "steps": 83, "drift_in_energy_as_percent_of_the_kick": -0.2}, {"kick_eV": 42.8, "outcome": "no damage: the crystal healed", "farthest_move_of_the_struck_atom_Å": 3.72, "most_kinetic_energy_of_another_atom_eV": 3.7, "fs": 142, "steps": 84, "drift_in_energy_as_percent_of_the_kick": 0.5}, {"kick_eV": 51.4, "outcome": "no damage: the crystal healed as it was relaxed", "farthest_move_of_the_struck_atom_Å": 4.56, "most_kinetic_energy_of_another_atom_eV": 4.0, "fs": 227, "steps": 109, "drift_in_energy_as_percent_of_the_kick": 0.3}, {"kick_eV": 61.6, "outcome": "no damage: the crystal healed", "farthest_move_of_the_struck_atom_Å": 4.9, "most_kinetic_energy_of_another_atom_eV": 4.4, "fs": 306, "steps": 146, "drift_in_energy_as_percent_of_the_kick": 0.2}, {"kick_eV": 74.0, "outcome": "no damage: the crystal healed", "farthest_move_of_the_struck_atom_Å": 5.51, "most_kinetic_energy_of_another_atom_eV": 4.8, "fs": 319, "steps": 167, "drift_in_energy_as_percent_of_the_kick": 0.2}, {"kick_eV": 81.0, "outcome": "counted as a vacancy and an interstitial: a chain of replacements ran 13.2 Å, right across the periodic cell, and its last atom filled the image of its own vacancy, which in a large crystal wouldn't be there", "farthest_move_of_the_struck_atom_Å": 10.42, "most_kinetic_energy_of_another_atom_eV": 7.5, "fs": 261, "steps": 155, "drift_in_energy_as_percent_of_the_kick": 0.2}, {"kick_eV": 88.7, "outcome": "counted as a vacancy and an interstitial: a chain of replacements ran 13.2 Å, right across the periodic cell, and its last atom filled the image of its own vacancy, which in a large crystal wouldn't be there", "farthest_move_of_the_struck_atom_Å": 10.28, "most_kinetic_energy_of_another_atom_eV": 5.0, "fs": 258, "steps": 166, "drift_in_energy_as_percent_of_the_kick": -0.1}], "course_of_the_weakest_damaging_kick_in_r²SCAN": {"kick_eV": 81.0, "columns": ["fs", "the struck atom's distance from its site, Å", "its kinetic energy, eV", "the cell's potential energy, eV"], "rows": [[3.35, 0.77, 73.08, 7.72], [4.82, 1.1, 68.91, 11.33], [7.38, 1.64, 61.84, 17.34], [11.22, 2.38, 46.83, 27.49], [16.23, 3.24, 43.46, 23.64], [24.22, 4.52, 30.23, 36.49], [37.07, 5.62, 6.07, 51.18], [55.72, 6.37, 2.19, 54.42]], "highest_potential_energy": {"eV": 55.94, "as_percent_of_the_kick": 69, "fs": 67.3, "the_struck_atom's_distance_from_its_site_Å": 6.81}, "most_kinetic_energy_of_another_atom": {"element": "Si", "eV": 7.45, "fs": 246.2}, "closest_approaches_Å": {"N–N": 1.67, "N–Si": 1.34, "Si–Si": 1.66}, "error_of_the_PAW_files_for_two_free_atoms_that_close_as_percent_of_the_kick": {"N–Si": 0.0, "Si–Si": 0.0}}, "what_it_leaves_in_r²SCAN": {"kick_eV": 81.0, "outcome": "counted as a vacancy and an interstitial: a chain of replacements ran 13.2 Å, right across the periodic cell, and its last atom filled the image of its own vacancy, which in a large crystal wouldn't be there"}, "energies_by_method": {"about": "Single points in VASP, without spin, on the r²SCAN structures from the kick of 81.0 eV, each less the perfect cell's energy in the same method. They show how far the methods agree on the energies behind the threshold, and aren't thresholds themselves.", "potential_energy_of_its_highest_frame": {"r²SCAN": {"eV": 55.94}, "PBEsol": {"eV": 52.18, "percent_over_r²SCAN": -6.7}, "RPBE": {"eV": 53.18, "percent_over_r²SCAN": -4.9}, "HSE06": {"eV": 56.39, "percent_over_r²SCAN": 0.8}, "with_other_settings": {"r²SCAN on four k-points": {"eV": 55.94, "percent_over_r²SCAN": 0.0}}, "the_methods_agree_on_its_sign": true}}, "projectiles_from_r²SCAN's_threshold_for_any_damage": {"about": "The least energy with which each could hand a free atom of this element 77.5 eV, in one head-on collision. These aren't a real ion's thresholds: it loses energy on its way in and pushes on several atoms at once, but in a compound can hand on more by way of another element's atom.", "ions_eV": {"H": 579.0, "He": 177.0, "B": 96.5, "F": 80.5, "Ar": 79.9, "As": 97.7, "Xe": 133.0}, "electron_keV": 618.0}, "doubts": ["Some of these results are doubtful; see the notes after them."], "structures": {"about": "Lengths are in Å, positions are Cartesian, and atoms are counted from 0.", "primitive_cell": {"symbols": ["Si", "Si", "Si", "Si", "Si", "Si", "N", "N", "N", "N", "N", "N", "N", "N"], "cell": [[7.6021, 0.0, 0.0], [-3.8011, 6.5836, 0.0], [0.0, 0.0, 2.9051]], "positions": [[-1.592, 5.0628, 2.1788], [5.3931, 1.5208, 0.7263], [3.5885, 3.9102, 0.7263], [0.2125, 2.6735, 2.1788], [1.3795, 5.431, 2.1788], [2.4215, 1.1527, 0.7263], [0.0, 4.3891, 2.1788], [3.8011, 2.1945, 0.7263], [2.3935, 0.2036, 2.1788], [1.4075, 6.38, 0.7263], [-2.428, 4.6126, 0.7263], [6.229, 1.9711, 2.1788], [2.7806, 4.409, 2.1788], [1.0204, 2.1746, 0.7263]]}, "struck_atom_of_the_primitive_cell": 0, "supercell_in_primitive_vectors": [[2, 1, 0], [1, -1, 1], [1, 0, -4]], "struck_atom_of_the_supercell": {"number": 0, "starts_at": [-1.592, 5.063, 2.179]}}, "notes_on_the_results": {"doubts": ["At 81.0 eV the damage is inferred and wasn't seen, since its chain of replacements ran right across the periodic cell into the image of its own vacancy."]}, "run_times": ["r²SCAN relaxation of the crystal's own cell in VASP (14 atoms): 129 s on 16 vCPUs (Intel Xeon).", "r²SCAN relaxation in VASP (182 atoms): 429 s on 32 vCPUs (AMD EPYC).", "a leg of a r²SCAN trajectory in VASP, 31 runs (182 atoms): 516 to 4,067 s each on 32 vCPUs (AMD EPYC, Intel Xeon).", "r²SCAN relaxation after a trajectory, in VASP (182 atoms): 2,642 s on 32 vCPUs (AMD EPYC).", "single points in VASP (r²SCAN, PBEsol, RPBE), 2 runs (182 atoms): 345 to 2,126 s each on 32 vCPUs (AMD EPYC).", "single point in VASP (r²SCAN), 2 runs (182 atoms): 482 to 759 s each on 32 vCPUs (AMD EPYC, Intel Xeon).", "single points in VASP (r²SCAN, HSE06), 2 runs (182 atoms): 1,127 to 1,336 s each on 32 vCPUs (AMD EPYC).", "r²SCAN single point in VASP, with Bader's charges by critic2 (182 atoms): 214 s on 32 vCPUs (AMD EPYC)."]}